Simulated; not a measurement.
{"formula": "Zr3Co8Ni", "space_group": "R3m", "property": "Bader charges", "method": {"name": "r²SCAN, with Bader's analysis of the density", "program": "our DFT code", "known_error": "In our tests on over 100 crystals, our DFT code's and VASP's mean charges of an element differed by 0.01 e in the median, and by about 0.3 e at most, in perchlorates, where our DFT code's match a calculation with all the electrons."}, "notes": ["Sites are numbered by element in the order of the structure's list, and are given only where an element's atoms differ by 0.05 e or more.", "A Bader charge is not an oxidation state: in a salt it's usually smaller, and in an alloy it also counts how the atoms share the space.", "Our own script averages the atoms' charges, and gives any maximum of the density on a bond between two like atoms of a non-metal or metalloid to those atoms.", "Electrons between the atoms, as in an electride, count as an atom's unless the density has a maximum there.", "The remaining notes are on the crystal's structure and ground state.", "r²SCAN puts the magnetic metals Cr, Fe and Co too low in energy beside many of their compounds, so one that has been made can seem unstable, most of all where that element is among its competing phases.", "r²SCAN can give a metal moments that are too large, or that the real one lacks, and can choose the wrong order."], "structure": {"cell": {"a": 4.84, "c": 23.574}, "sites": [["Zr", "3a", 0, 0, 0], ["Zr", "3a", 0, 0, 0.1304], ["Zr", "3a", 0, 0, 0.5176], ["Co", "3a", 0, 0, 0.3197], ["Co", "3a", 0, 0, 0.8185], ["Co", "9b", 0.1673, 0.8327, 0.4011], ["Co", "9b", 0.1692, 0.8308, 0.9036], ["Ni", "3a", 0, 0, 0.6362]], "relaxed_in": "r²SCAN", "starting_structure": "a calculated one from the Alexandria database"}, "values": {"mean_charges_e": {"Zr": 1.49, "Co": -0.52, "Ni": -0.35}, "charges_of_unlike_sites_e": {"Zr1": 1.57, "Zr2": 1.45, "Zr3": 1.46, "Co1": -0.34, "Co2": -0.64, "Co3": -0.53, "Co4": -0.52}, "mean_basin_volumes_Å3": {"Zr": 13.3, "Co": 13.2, "Ni": 14.0}}, "ground_state": {"method": "r²SCAN", "program": "our DFT code", "energy_above_hull_meV_per_atom": 67, "magnetic_order": "ferromagnetic"}, "run_times": {"this_property": ["Our DFT code, r²SCAN single point with Bader charges (12 atoms, 784 k-points, spin-polarised): 2.4 min on 16 vCPUs (Intel Xeon)."]}}